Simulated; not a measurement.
{"series": "Core levels after adsorption of the methylchlorosilanes on bare W(110)", "what_changes": "the number of Cl", "about": "These values are gathered from the members' own records, and the series may have further members that aren't given here. A pair of members is compared in the methods that have both. The methods disagree on it if two put it in opposite orders, each by more than any stated margin, and it's otherwise too close to tell if one is within that margin. Signs are counted likewise. A percentage is null where the mean size is within the margin. Agreement between methods doesn't show that they're right.", "quantities": [{"quantity": "Si 2p3/2 binding energy from the Fermi level, in eV", "methods_and_checks": ["Plane-wave PAW DFT in VASP 6.6.1, as the difference of total energies with and without a core hole, corrected on a surface for the hole's periodic images. Each functional takes the same structure, which r²SCAN+rVV10 in our DFT code relaxed, mostly from a learned potential's proposal. Each element's binding energies are tied to one measured line, so the functionals' agreement on their size shows little, and it's their changes between members that test them. The runs have a frozen core, and on our test molecules r²SCAN's 2p shifts of Al, Si, P and S were on average 6 to 7% larger than all-electron PySCF's, by up to 0.6 eV, and some metals' were off by as large a share or more. A small shift whose initial- and final-state parts nearly cancel can be off by a larger one. A member with unlike atoms of an element gives the sort that its note names. Unless the quantity names an element, that atom can be of another element from one member to the next, as the one that binds comes first. Outside metals each face has its own zero, its vacuum level, so a change of binding energy between faces includes that of their potentials, and spectra wouldn't show it as it stands. Members can differ in their site and coverage, and their own records have the known errors."], "members": [{"member": "SiMe3Cl", "note": "2p3/2 of Si in SiMe3Cl, bonded to 3 C and Cl; its own record has a doubt; its sort is unchecked against measurements", "r²SCAN": 101.42, "RPBE": 101.34, "PBEsol": 101.29}, {"member": "SiCl4", "note": "2p3/2 of Si in SiCl4, bonded to 4 Cl; its sort is unchecked against measurements", "r²SCAN": 103.29, "RPBE": 102.98, "PBEsol": 102.98}], "agreement": {"margin": 0.1, "all methods": {"on_each_member's_sign": {"agree": 2, "disagree": 0}, "on_each_pair's_order": {"agree": 1, "disagree": 0}}, "RPBE against r²SCAN": {"on_each_member's_sign": {"agree": 2, "disagree": 0}, "on_each_pair's_order": {"agree": 1, "disagree": 0}, "mean_difference": -0.195, "mean_absolute_difference_as_percent_of_the_mean_size": 0.2, "mean_absolute_difference_in_changes_between_members_as_percent_of_their_mean_size": 12.3}, "PBEsol against r²SCAN": {"on_each_member's_sign": {"agree": 2, "disagree": 0}, "on_each_pair's_order": {"agree": 1, "disagree": 0}, "mean_difference": -0.22, "mean_absolute_difference_as_percent_of_the_mean_size": 0.2, "mean_absolute_difference_in_changes_between_members_as_percent_of_their_mean_size": 9.6}}}, {"quantity": "shift of the named atom's line from the free molecule's, in eV", "methods_and_checks": ["Plane-wave PAW DFT in VASP 6.6.1, as the difference of total energies with and without a core hole, corrected on a surface for the hole's periodic images. Each functional takes the same structure, which r²SCAN+rVV10 in our DFT code relaxed, mostly from a learned potential's proposal. Each element's binding energies are tied to one measured line, so the functionals' agreement on their size shows little, and it's their changes between members that test them. The runs have a frozen core, and on our test molecules r²SCAN's 2p shifts of Al, Si, P and S were on average 6 to 7% larger than all-electron PySCF's, by up to 0.6 eV, and some metals' were off by as large a share or more. A small shift whose initial- and final-state parts nearly cancel can be off by a larger one. A member with unlike atoms of an element gives the sort that its note names. Unless the quantity names an element, that atom can be of another element from one member to the next, as the one that binds comes first. Outside metals each face has its own zero, its vacuum level, so a change of binding energy between faces includes that of their potentials, and spectra wouldn't show it as it stands. Members can differ in their site and coverage, and their own records have the known errors."], "members": [{"member": "SiMe3Cl", "note": "2p3/2 of Si in SiMe3Cl, bonded to 3 C and Cl; counted from free SiMe3Cl's Si bonded to 3 C and Cl; its own record has a doubt; its sort is unchecked against measurements", "r²SCAN": -0.58, "RPBE": -0.79, "PBEsol": -0.69}, {"member": "SiCl4", "note": "2p3/2 of Si in SiCl4, bonded to 4 Cl; counted from free SiCl4's Si bonded to 4 Cl; its sort is unchecked against measurements", "r²SCAN": -2.0, "RPBE": -2.24, "PBEsol": -2.09}], "agreement": {"margin": 0.1, "all methods": {"on_each_member's_sign": {"agree": 2, "disagree": 0}, "on_each_pair's_order": {"agree": 1, "disagree": 0}}, "RPBE against r²SCAN": {"on_each_member's_sign": {"agree": 2, "disagree": 0}, "on_each_pair's_order": {"agree": 1, "disagree": 0}, "mean_difference": -0.225, "mean_absolute_difference_as_percent_of_the_mean_size": 17.4, "mean_absolute_difference_in_changes_between_members_as_percent_of_their_mean_size": 2.1}, "PBEsol against r²SCAN": {"on_each_member's_sign": {"agree": 2, "disagree": 0}, "on_each_pair's_order": {"agree": 1, "disagree": 0}, "mean_difference": -0.1, "mean_absolute_difference_as_percent_of_the_mean_size": 7.8, "mean_absolute_difference_in_changes_between_members_as_percent_of_their_mean_size": 1.4}}}, {"quantity": "Cl 2p3/2 binding energy from the Fermi level, in eV", "methods_and_checks": ["Plane-wave PAW DFT in VASP 6.6.1, as the difference of total energies with and without a core hole, corrected on a surface for the hole's periodic images. Each functional takes the same structure, which r²SCAN+rVV10 in our DFT code relaxed, mostly from a learned potential's proposal. Each element's binding energies are tied to one measured line, so the functionals' agreement on their size shows little, and it's their changes between members that test them. The runs have a frozen core, and on our test molecules r²SCAN's 2p shifts of Al, Si, P and S were on average 6 to 7% larger than all-electron PySCF's, by up to 0.6 eV, and some metals' were off by as large a share or more. A small shift whose initial- and final-state parts nearly cancel can be off by a larger one. A member with unlike atoms of an element gives the sort that its note names. Unless the quantity names an element, that atom can be of another element from one member to the next, as the one that binds comes first. Outside metals each face has its own zero, its vacuum level, so a change of binding energy between faces includes that of their potentials, and spectra wouldn't show it as it stands. Members can differ in their site and coverage, and their own records have the known errors."], "members": [{"member": "SiMe3Cl", "note": "2p3/2 of Cl in SiMe3Cl, bonded to Si, and to W of the surface; its sort is unchecked against measurements", "r²SCAN": 199.94, "RPBE": 199.94, "PBEsol": 199.9}, {"member": "SiCl4", "note": "2p3/2 of Cl in SiCl4, bonded to Si, and to W of the surface; its sort is unchecked against measurements", "r²SCAN": 200.76, "RPBE": 200.63, "PBEsol": 200.61}], "agreement": {"margin": 0.1, "all methods": {"on_each_member's_sign": {"agree": 2, "disagree": 0}, "on_each_pair's_order": {"agree": 1, "disagree": 0}}, "RPBE against r²SCAN": {"on_each_member's_sign": {"agree": 2, "disagree": 0}, "on_each_pair's_order": {"agree": 1, "disagree": 0}, "mean_difference": -0.065, "mean_absolute_difference_as_percent_of_the_mean_size": 0.0, "mean_absolute_difference_in_changes_between_members_as_percent_of_their_mean_size": 15.9}, "PBEsol against r²SCAN": {"on_each_member's_sign": {"agree": 2, "disagree": 0}, "on_each_pair's_order": {"agree": 1, "disagree": 0}, "mean_difference": -0.095, "mean_absolute_difference_as_percent_of_the_mean_size": 0.0, "mean_absolute_difference_in_changes_between_members_as_percent_of_their_mean_size": 13.4}}}, {"quantity": "shift from the substrate's own line, of a surface atom that the species has changed, in eV", "methods_and_checks": ["Plane-wave PAW DFT in VASP 6.6.1, as the difference of total energies with and without a core hole, corrected on a surface for the hole's periodic images. Each functional takes the same structure, which r²SCAN+rVV10 in our DFT code relaxed, mostly from a learned potential's proposal. Each element's binding energies are tied to one measured line, so the functionals' agreement on their size shows little, and it's their changes between members that test them. The runs have a frozen core, and on our test molecules r²SCAN's 2p shifts of Al, Si, P and S were on average 6 to 7% larger than all-electron PySCF's, by up to 0.6 eV, and some metals' were off by as large a share or more. A small shift whose initial- and final-state parts nearly cancel can be off by a larger one. A member with unlike atoms of an element gives the sort that its note names. Unless the quantity names an element, that atom can be of another element from one member to the next, as the one that binds comes first. Outside metals each face has its own zero, its vacuum level, so a change of binding energy between faces includes that of their potentials, and spectra wouldn't show it as it stands. Members can differ in their site and coverage, and their own records have the known errors."], "members": [{"member": "SiMe3Cl", "note": "4f7/2 of surface W bonded to 10 W, and to Cl of the species; its sort is unchecked against measurements", "r²SCAN": -0.11, "RPBE": -0.11, "PBEsol": -0.09}, {"member": "SiCl4", "note": "4f7/2 of surface W bonded to 10 W, and to Cl of the species; its sort is unchecked against measurements", "r²SCAN": -0.19, "RPBE": -0.17, "PBEsol": -0.16}], "agreement": {"margin": 0.1, "all methods": {"on_each_member's_sign": {"agree": 1, "disagree": 0, "too_close_to_tell": 1}, "on_each_pair's_order": {"agree": 0, "disagree": 0, "too_close_to_tell": 1}}, "RPBE against r²SCAN": {"on_each_member's_sign": {"agree": 2, "disagree": 0}, "on_each_pair's_order": {"agree": 0, "disagree": 0, "too_close_to_tell": 1}, "mean_difference": 0.01, "mean_absolute_difference_as_percent_of_the_mean_size": 6.7, "mean_absolute_difference_in_changes_between_members_as_percent_of_their_mean_size": null}, "PBEsol against r²SCAN": {"on_each_member's_sign": {"agree": 1, "disagree": 0, "too_close_to_tell": 1}, "on_each_pair's_order": {"agree": 0, "disagree": 0, "too_close_to_tell": 1}, "mean_difference": 0.025, "mean_absolute_difference_as_percent_of_the_mean_size": 16.7, "mean_absolute_difference_in_changes_between_members_as_percent_of_their_mean_size": null}}}]}